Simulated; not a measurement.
{"formula": "Ru2TiGe", "space_group": "Fm-3m", "property": "relaxed structure and ground state", "method": {"name": "RPBE", "program": "dft", "in_general": "The crystal is relaxed with density functional theory in a plane-wave PAW code, using RPBE, a GGA functional, with spin. DFT starts from a learned potential's guess (PET-MAD or PET-OMat) where that lies near the starting structure, and from the starting structure too where the guess goes far. A few collinear magnetic orders are tried wherever a moment survives, and the relaxation keeps the starting symmetry unless such an order lowers it. All this is at 0 K, for perfectly ordered crystals, without zero-point energy, spin–orbit coupling, a Hubbard U or long-range dispersion forces."}, "values": {"volume_Å3_per_atom": 14.3, "density_g_per_cm3": 9.37, "formation_energy_eV_per_atom": -0.663, "band_gap_eV": 0.0, "magnetic_order": "none"}, "structure": {"cell": {"a": 6.116}, "sites": [["Ru", "8c", 0.25, 0.25, 0.25], ["Ti", "4a", 0, 0, 0], ["Ge", "4b", 0.5, 0.5, 0.5]], "relaxed_in": "RPBE", "starting_structure": "a calculated one from the Materials Cloud three-dimensional crystals database, as copied in the data set Massive Atomic Diversity", "before_relaxation": {"space_group": "Fm-3m", "cell": {"a": 6.007}, "sites": [["Ru", "8c", 0.25, 0.25, 0.25], ["Ti", "4a", 0, 0, 0], ["Ge", "4b", 0.5, 0.5, 0.5]]}}, "notes_on_the_results": {"notes": ["Relaxed Ru₂TiGe: space group Fm-3m, 4 atoms in the primitive cell, 14.30 Å³ per atom, 9.37 g/cm³", "Neighbours: Ru has 4 Ti at 2.65 Å, 4 Ge at 2.65 Å and 6 Ru at 3.06 Å. Ti has 8 Ru at 2.65 Å and 6 Ge at 3.06 Å. Ge has 8 Ru at 2.65 Å and 6 Ti at 3.06 Å.", "Formation energy: −0.663 eV per atom, from hcp Ru (space group P6_3/mmc), hcp Ti (space group P6_3/mmc) and Ge (space group Fd-3m).", "Magnetism: no moments. No lower state came from starting with parallel spins.", "Band gap (RPBE): none, as the valence and conduction bands overlap, by at least 0.06 eV. The density of states at the Fermi level, averaged over about 0.1 eV, is 0.02 per eV per atom."]}, "run_times": {"this_calculation": ["RPBE single point, 4 runs (4 atoms): from 3 s (6×6×6 k-mesh, spin-polarised) to 4 s (8×8×8 k-mesh, spin-polarised, light settings) on 4 vCPUs (AMD EPYC), summing to 13 s.", "RPBE relaxation, 2 runs (4 atoms): 4 s (9×9×9 k-mesh, 5 steps) and 6 s (15×15×15 k-mesh, 4 steps) on 4 vCPUs (AMD EPYC).", "RPBE single point with band energies, 3 runs (4 atoms, 9×9×9 k-mesh): from 3 s (bands at 5 k-points) to 7 s (bands at 413 k-points) on 4 vCPUs (AMD EPYC), summing to 14 s.", "Together these used 2.5 vCPU-minutes."]}}